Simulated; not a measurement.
{"series": "Capture at the levels of Ge_Al–S_N in wurtzite AlN", "what_changes": "the charge", "about": "These values are gathered from the members' own records, and the series may have further members that aren't given here. A pair of members is compared in the methods that have both. The methods disagree on it if two put it in opposite orders, each by more than any stated margin, and it's otherwise too close to tell if one is within that margin. Signs are counted likewise. A percentage is null where the mean size is within the margin. Agreement between methods doesn't show that they're right.", "quantities": [{"quantity": "the level above the valence band, in eV", "methods_and_checks": ["DFT, in supercells of 120 to 224 sites, with the screened hybrid HSE06, r²SCAN with 1/ε∞ of exact exchange (DD-r²SCAN), the middle-range hybrid HISS and plain r²SCAN. Each has its own band edges and its own curves, along the line between the two charges' minima. A small v is a vacancy. HSE06's levels passed their lab check, missing 55 measured ones, mostly in Si, Ge and GaN, by 0.13 eV on average (10% of the gap), while HISS's and r²SCAN's failed it. HSE06's differences within a host missed by 0.14 eV, nearly their own mean size, its only three in oxides were about 0.4 eV too shallow, and no gate oxide or silicon nitride was checked."], "members": [{"member": "(+2/+1)", "note": "+1 is never the stable charge. Its own record has further notes.", "HSE06": 3.9, "DD-r²SCAN": 4.38, "HISS": 4.49, "r²SCAN": 3.23}, {"member": "(+1/0)", "note": "+1 is never the stable charge.", "HSE06": 3.86, "DD-r²SCAN": 4.47, "HISS": 4.45, "r²SCAN": 3.3}, {"member": "(0/-1)", "note": "Its own record has further notes.", "HSE06": 5.27, "DD-r²SCAN": 5.79, "HISS": 5.82, "r²SCAN": 4.66}, {"member": "(-1/-2)", "note": "It's outside the gap in r²SCAN.", "HSE06": 5.51, "DD-r²SCAN": 6.09, "HISS": 6.04, "r²SCAN": 5.01}], "agreement": {"margin": 0.03, "all methods": {"on_each_member's_sign": {"agree": 4, "disagree": 0}, "on_each_pair's_order": {"agree": 5}}, "DD-r²SCAN against HSE06": {"on_each_member's_sign": {"agree": 4, "disagree": 0}, "on_each_pair's_order": {"agree": 5}, "mean_difference": 0.548, "mean_absolute_difference_as_percent_of_the_mean_size": 11.8, "mean_absolute_difference_in_changes_between_members_as_percent_of_their_mean_size": 7.1}, "HISS against HSE06": {"on_each_member's_sign": {"agree": 4, "disagree": 0}, "on_each_pair's_order": {"agree": 6, "disagree": 0}, "mean_difference": 0.565, "mean_absolute_difference_as_percent_of_the_mean_size": 12.2, "mean_absolute_difference_in_changes_between_members_as_percent_of_their_mean_size": 3.5}, "r²SCAN against HSE06": {"on_each_member's_sign": {"agree": 4, "disagree": 0}, "on_each_pair's_order": {"agree": 5}, "mean_difference": -0.585, "mean_absolute_difference_as_percent_of_the_mean_size": 12.6, "mean_absolute_difference_in_changes_between_members_as_percent_of_their_mean_size": 8.9}}}, {"quantity": "the mean of the two charges' relaxation energies, in eV", "methods_and_checks": ["DFT, in supercells of 120 to 224 sites, with the screened hybrid HSE06, r²SCAN with 1/ε∞ of exact exchange (DD-r²SCAN), the middle-range hybrid HISS and plain r²SCAN. Each has its own band edges and its own curves, along the line between the two charges' minima. A small v is a vacancy. These missed their lab check: 20 in HSE06, mostly in GaN, were too large by 0.17 eV on average (53% of their mean), as an offset and not a factor, though changes within a host were good to 28%."], "members": [{"member": "(+2/+1)", "note": "+1 is never the stable charge. Its own record has further notes.", "HSE06": 1.47, "DD-r²SCAN": 1.6, "HISS": 1.61, "r²SCAN": 1.44}, {"member": "(+1/0)", "note": "+1 is never the stable charge.", "HSE06": 1.17, "DD-r²SCAN": 1.25, "HISS": 1.3, "r²SCAN": 1.13}, {"member": "(0/-1)", "note": "Its own record has further notes.", "HSE06": 0.92, "DD-r²SCAN": 1.05, "HISS": 1.1, "r²SCAN": 0.88}, {"member": "(-1/-2)", "HSE06": 1.04, "DD-r²SCAN": 1.11, "HISS": 1.14, "r²SCAN": 1.01}], "agreement": {"margin": 0.03, "all methods": {"on_each_member's_sign": {"agree": 4, "disagree": 0}, "on_each_pair's_order": {"agree": 6, "disagree": 0}}, "DD-r²SCAN against HSE06": {"on_each_member's_sign": {"agree": 4, "disagree": 0}, "on_each_pair's_order": {"agree": 6, "disagree": 0}, "mean_difference": 0.103, "mean_absolute_difference_as_percent_of_the_mean_size": 8.9, "mean_absolute_difference_in_changes_between_members_as_percent_of_their_mean_size": 12.9}, "HISS against HSE06": {"on_each_member's_sign": {"agree": 4, "disagree": 0}, "on_each_pair's_order": {"agree": 6, "disagree": 0}, "mean_difference": 0.138, "mean_absolute_difference_as_percent_of_the_mean_size": 12.0, "mean_absolute_difference_in_changes_between_members_as_percent_of_their_mean_size": 14.0}, "r²SCAN against HSE06": {"on_each_member's_sign": {"agree": 4, "disagree": 0}, "on_each_pair's_order": {"agree": 6, "disagree": 0}, "mean_difference": -0.035, "mean_absolute_difference_as_percent_of_the_mean_size": 3.0, "mean_absolute_difference_in_changes_between_members_as_percent_of_their_mean_size": 2.2}}}, {"quantity": "the classical barrier to capturing an electron, in eV, where the level is in the gap and the curves give one under 2.5", "methods_and_checks": ["DFT, in supercells of 120 to 224 sites, with the screened hybrid HSE06, r²SCAN with 1/ε∞ of exact exchange (DD-r²SCAN), the middle-range hybrid HISS and plain r²SCAN. Each has its own band edges and its own curves, along the line between the two charges' minima. A small v is a vacancy. These missed their lab check: half of 16 in HSE06 were 0.12 to 2.3 eV where the measured activation energy is under 0.09, so a high one doesn't show that the real capture is slow."], "members": [{"member": "(+2/+1)", "note": "+1 is never the stable charge. Its own record has further notes. HSE06's, DD-r²SCAN's, HISS's and r²SCAN's rest on an extended curve.", "HSE06": 0.0, "DD-r²SCAN": 0.04, "HISS": 0.02, "r²SCAN": 0.0}, {"member": "(+1/0)", "note": "+1 is never the stable charge.", "HSE06": 0.07, "r²SCAN": 0.05}, {"member": "(0/-1)", "note": "Its own record has further notes.", "DD-r²SCAN": 0.02, "HISS": 0.06}, {"member": "(-1/-2)", "note": "HISS's rests on an extended curve."}]}, {"quantity": "the classical barrier to capturing a hole, in eV, where the level is in the gap and the curves give one under 2.5", "methods_and_checks": ["DFT, in supercells of 120 to 224 sites, with the screened hybrid HSE06, r²SCAN with 1/ε∞ of exact exchange (DD-r²SCAN), the middle-range hybrid HISS and plain r²SCAN. Each has its own band edges and its own curves, along the line between the two charges' minima. A small v is a vacancy. These missed their lab check: half of 16 in HSE06 were 0.12 to 2.3 eV where the measured activation energy is under 0.09, so a high one doesn't show that the real capture is slow."], "members": [{"member": "(+2/+1)", "note": "+1 is never the stable charge. Its own record has further notes."}, {"member": "(+1/0)", "note": "+1 is never the stable charge. HSE06's is over 2.5."}, {"member": "(0/-1)", "note": "Its own record has further notes. HSE06's is over 2.5."}, {"member": "(-1/-2)", "note": "HSE06's is over 2.5."}]}]}